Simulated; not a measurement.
{"formula": "Ta3SeBr7", "space_group": "P3m1", "property": "Bader charges", "method": {"name": "r²SCAN+rVV10, with Bader's analysis of the density", "program": "our DFT code", "known_error": "In our tests on over 100 crystals, our DFT code's and VASP's mean charges of an element differed by 0.01 e in the median, and by about 0.3 e at most, in perchlorates, where our DFT code's match a calculation with all the electrons."}, "notes": ["Sites are numbered by element in the order of the structure's list, and are given only where an element's atoms differ by 0.05 e or more.", "A Bader charge is not an oxidation state: in a salt it's usually smaller, and in an alloy it also counts how the atoms share the space.", "Our own script averages the atoms' charges, and gives any maximum of the density on a bond between two like atoms of a non-metal or metalloid to those atoms.", "The values leave out spin–orbit coupling."], "caution": "The crystal's structure or ground state is in some doubt; see the notes after the results.", "structure": {"cell": {"a": 7.101, "c": 6.464}, "sites": [["Ta", "3d", 0.1345, 0.8655, 0], ["Se", "1a", 0, 0, 0.2935], ["Br", "1b", "1/3", "2/3", 0.7823], ["Br", "3d", 0.5013, 0.4987, 0.2195], ["Br", "3d", 0.8307, 0.1693, 0.7383]], "relaxed_in": "r²SCAN+rVV10", "starting_structure": "a calculated one, made by putting other elements into a structure from the Materials Project or the Crystallography Open Database and relaxing it with the learned potential PET-OMat"}, "values": {"mean_charges_e": {"Ta": 1.54, "Se": -0.73, "Br": -0.55}, "charges_of_unlike_sites_e": {"Br1": -0.61, "Br2": -0.58, "Br3": -0.51}, "mean_basin_volumes_Å3": {"Ta": 14.2, "Se": 27.6, "Br": 30.3}}, "ground_state": {"method": "r²SCAN+rVV10", "program": "our DFT code", "energy_above_hull_meV_per_atom": 0, "magnetic_order": "none"}, "notes_on_the_results": {"notes": ["The remaining notes are on the crystal's structure and ground state.", "At its size, the gap in r²SCAN+rVV10 is typically 20 to 40% too narrow, by our tests, and can be under half the real one."]}, "run_times": {"this_property": ["Our DFT code, r²SCAN+rVV10 single point with Bader charges (11 atoms, 162 k-points): 37 s on 4 vCPUs (Intel Xeon)."]}}